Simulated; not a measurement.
{"formula": "Ag2SnSe3", "space_group": "Fdd2", "property": "refractive index and optical absorption", "method": {"name": "r²SCAN+rVV10 by independent particles, moved to HSE06's gap, without excitons, local fields, phonons or spin–orbit coupling", "program": "dft", "known_error": "In our tests on 54 crystals with direct gaps over 1.2 eV, it missed the refractive index measured below the gap by 3% on average, while Abbe numbers were about a quarter too high, and absorption near the edge was often only half the measured."}, "notes": ["The onsets share the error of HSE06's gap. In our tests on 80 compounds of Cu or Ag, HSE06 missed the measured gap by 0.35 eV on average, and was usually too narrow.", "The remaining notes are on the crystal's structure and ground state.", "r²SCAN+rVV10 puts Cu's and Ag's filled d levels too high, so such a compound's gap is typically 0.6 to 1.1 eV too narrow, and can close."], "caution": "The crystal's structure or ground state is in some doubt; see the notes after the results.", "structure": {"cell": {"a": 8.654, "b": 26.114, "c": 11.165}, "sites": [["Ag", "8a", 0, 0, 0], ["Ag", "8a", 0, 0, 0.4082], ["Ag", "16b", 0.0912, 0.1908, 0.4692], ["Sn", "16b", -0.0194, 0.3372, 0.468], ["Se", "16b", -0.0308, 0.4189, 0.3344], ["Se", "16b", 0.0478, 0.0952, 0.363], ["Se", "16b", 0.0284, 0.2409, 0.8351]], "relaxed_in": "r²SCAN+rVV10", "starting_structure": "a calculated one from the Alexandria database"}, "values": {"refractive_index_at_long_wavelengths": 2.92, "electronic_permittivity": 8.54, "refractive_index_at_589_nm": 3.58, "refractive_index_at_589_nm_by_polarisation": {"along a": 3.49, "along b": 3.58, "along c": 3.68}, "birefringence_at_long_wavelengths": 0.104, "birefringence_at_589_nm": 0.189, "abbe_number": null, "onset_of_direct_absorption_at_1_per_μm_eV": 1.39, "onset_above_band_gap_eV": 0.49, "onset_of_direct_absorption_at_10_per_μm_eV": 2.06, "direct_absorption_at_589_nm_per_μm": 12, "efficiency_of_an_ideal_solar_cell_0.5_μm_thick_by_direct_absorption_percent": 18.6}, "ground_state": {"method": "r²SCAN+rVV10", "program": "dft", "energy_above_hull_meV_per_atom": 18, "magnetic_order": "none"}, "notes_on_the_results": {"notes": ["Every transition is moved up by 0.53 eV, which makes the least direct gap 1.14 eV, as in HSE06. The band gap in HSE06 is 0.89 eV, and without phonons nothing is absorbed between the two.", "The transition across r²SCAN+rVV10's least direct gap, at Γ, is weak: its Kane energy 2|p|²/m is 0.15 eV, as a mean over polarisations (0.00 along a, 0.00 along b and 0.44 along c). The first transition at that point whose mean Kane energy is 1 eV or more lies 0.24 eV higher.", "The polarisations' onsets lie close together: their spread, from where one reaches 1 per μm to where all do, is 0.04 eV.", "Up to 8 eV, the mean ε₂, smoothed, has peaks of 6.7 at 2.4 eV and 8.7 at 4.7 eV.", "Light of 589 nm lies above the direct gap, so the index there is the real part of a complex one, which we haven't tested and which can change fast with the wavelength. The mean index doesn't rise from 656 nm to 486, where it is 3.41 and 2.96, so it has no Abbe number.", "Sunlight (AM1.5G) offers 52.1 mA/cm² above the band gap of 0.89 eV, of which a film 500 nm thick on a mirror, with no reflection at its front, absorbs 34.0 by direct transitions. With only the radiative loss of a perfect absorber with that gap, a film's efficiency would be 18.6%.", "The remaining notes are on the crystal's structure and ground state.", "The crystal's relaxation moved far from the starting structure."]}, "run_times": {"this_property": ["HSE06 single point with band energies (24 atoms, 32 k-points, bands at 3 k-points): 2.0 min on 32 vCPUs (AMD EPYC).", "HSE06 single point (24 atoms, 32 k-points): 6.4 min on 32 vCPUs (AMD EPYC).", "r²SCAN+rVV10 single point with independent-particle optics, 2 runs (24 atoms, 48 k-points): 43 s (1 k-point for the optics, 37 empty bands) and 25 min (114 empty bands) on 16 vCPUs (AMD EPYC).", "Together these used 11 vCPU-hours."]}}